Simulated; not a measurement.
{"formula": "Pt3In7", "space_group": "Im-3m", "property": "core-level shift in X-ray photoemission", "of": {"line": "Pt 4f", "reference": "platinum, in space group 225"}, "method": {"name": "r²SCAN without spin–orbit coupling, with a core electron lifted to the Fermi level on one atom in a supercell of 40 atoms, and the valence electrons relaxed (ΔSCF). Our own script subtracts the reference crystal's result", "program": "VASP 6.6.1", "known_error": "In our tests on 43 lines of metals it missed the measured shifts by 0.3 eV on average, and Pd's and Pt's in intermetallics were about 0.6 too high."}, "notes": ["A positive shift is a higher binding energy than the reference's. The initial-state part is from the level's depth in the ground state, and the screening part is positive where the hole is screened less well than in the reference. Satellites, vibrations and surfaces are left out.", "The level's depth is from the crystal's own cell, and the screening part from two runs of the supercell with the same settings, with the hole and without. There the hole's atom is a species of its own, and the others may have softer PAW files.", "The reference was calculated at its measured structure."], "values": {"binding_energy_from_the_fermi_level_eV": 71.93, "binding_energy_shift_eV": 0.86, "initial_state_part_eV": 0.12, "screening_part_eV": 0.74, "counted_from": "the Fermi level", "reference_counted_from": "the Fermi level"}, "structure": {"cell": {"a": 9.506}, "sites": [["Pt", "12e", 0.3455, 0, 0], ["In", "12d", 0.25, 0, 0.5], ["In", "16f", 0.1626, 0.1626, 0.1626]], "relaxed_in": "r²SCAN", "starting_structure": "a measured one from the Crystallography Open Database"}, "ground_state": {"method": "r²SCAN", "program": "our DFT code", "energy_above_hull_meV_per_atom": 12, "magnetic_order": "none"}, "run_times": {"this_property": ["VASP, r²SCAN ground state with its core levels, 2 runs: 17 s (1 atom, 24×24×24 k-mesh) and 5.6 min (20 atoms, 6×6×6 k-mesh) on 16 vCPUs (AMD EPYC).", "VASP, r²SCAN ΔSCF core-level binding energy from a ground state and a core-hole run, 2 runs: 4.8 min (27 atoms, 4×4×4 k-mesh) and 7.3 min (40 atoms, 32 k-points) on 16 vCPUs (AMD EPYC).", "Together these used 4.8 vCPU-hours.", "Its runs, timed or not, include those on its reference."]}}